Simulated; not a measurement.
{"formula": "BaMgPdAl", "space_group": "R3m", "property": "orbital make-up of the electronic states", "method": {"name": "r²SCAN, with Löwdin's projections of the states", "program": "our DFT code", "known_error": "In our tests on 61 crystals, our DFT code and VASP agreed within 0.05 eV on a centre and 1 point on a share nine times in ten, but another choice of orbitals often changes a share by 10 to 60% of itself, and typically moves a centre by 0.1 eV, or by 0.3 for an early metal's d and 0.7 for a metal's p."}, "notes": ["Our DFT code projects the states on free atoms' orbitals, made orthogonal by Löwdin's method, and our own script averages over energy, so counts and shares are approximate.", "A shell's centre is the mean energy of the middle 80% of its filled states, over all its element's atoms, and its marks are the means around their 10% and 90% points. Its count includes its share of the bonds, so a formally empty shell has one too.", "Energies are from the Fermi level, and states are counted down to −12 eV, or −17 for Ba 5p and Al 3p. A shell may have gaps between its marks, so its centre is a mean and needn't be a level. Weight in a distant band can pull a mark far out, and the centre too.", "Densities of states are of both spins, and are converged to about 5%, except beside narrow peaks and in dips. Those at the Fermi level are averaged over about 0.1 eV, so beside a steep edge they take in its tail.", "The rest of the states lies in shells that aren't named, such as most elements' outer s, or in no orbital, as between the atoms. Most metals' empty p shells aren't projected on, so their neighbours' counts and shares take in part of that weight.", "The empty d shell of Ba is projected on for the shares, and not for the counts.", "The d shell of Ba is wide enough to take in part of the neighbours' states, so its weight at the Fermi level can be too high.", "These states are calculated without spin–orbit coupling, which would split Ba 5p."], "structure": {"cell": {"a": 4.509, "c": 18.626}, "sites": [["Ba", "3a", 0, 0, 0], ["Mg", "3a", 0, 0, 0.186], ["Pd", "3a", 0, 0, 0.4755], ["Al", "3a", 0, 0, 0.7987]], "relaxed_in": "r²SCAN", "starting_structure": "a calculated one from the Alexandria database"}, "values": {"filled_shells": {"Ba 5p": {"electrons_per_atom": 6.0, "centre_eV": -14.27, "lower_mark_eV": -14.4, "upper_mark_eV": -14.2}, "Pd 4d": {"electrons_per_atom": 9.5, "centre_eV": -3.19, "lower_mark_eV": -4.2, "upper_mark_eV": -2.3}, "Al 3p": {"electrons_per_atom": 2.9, "centre_eV": -2.08, "lower_mark_eV": -4.7, "upper_mark_eV": -0.2}}, "states_at_the_fermi_level_per_eV_per_atom": 0.68, "mean_states_per_eV_per_atom_in_ranges_from_the_fermi_level": {"−1.5 to 0 eV": 0.49, "−0.3 to 0 eV": 0.68, "0 to 0.3 eV": 0.78, "0 to 1.5 eV": 0.68}, "shares_at_the_fermi_level_percent": {"Ba 5d": 39, "Al 3p": 32, "Pd 4d": 9, "the rest": 20}, "states_at_the_fermi_level_per_eV_per_atom_of_its_element": {"Ba 5d": 1.06, "Pd 4d": 0.24, "Al 3p": 0.88}}, "ground_state": {"method": "r²SCAN", "program": "our DFT code", "energy_above_hull_meV_per_atom": 101, "magnetic_order": "none"}, "notes_on_the_results": {"notes": ["Within 1.5 eV of the Fermi level the density of states, per eV and atom and averaged over about 0.1 eV, is highest (1.00) at +0.40 eV. Within 1.5 eV of the Fermi level it is lowest (0.39) at −1.45 eV."]}, "run_times": {"this_property": ["Our DFT code, r²SCAN single point with density of states, 2 runs (4 atoms, 9×9×9 k-mesh, 17×17×17 k-mesh for the density of states): 18 to 30 s each on 16 vCPUs (Intel Xeon).", "Of these, the runs added for the analysis of the shells (methods run: r²SCAN) used 8.0 vCPU-minutes.", "Of these, the runs added for the analysis of the Fermi level (methods run: r²SCAN) used 4.8 vCPU-minutes.", "A calculation may also rest on runs that weren't added for it."]}}